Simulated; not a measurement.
{"material": "amorphous SiO₂/largely crystalline HfO₂ with an oxide layer of 75% V and 25% Ge", "family": "dipole layers between amorphous silica and largely crystalline hafnia", "design": {"dopant": "Ge", "codopant": "V", "share": 75}, "added_cations_1e14_per_cm2": {"Ge": 1.81, "V": 5.44}, "method": "Learned potentials made this structure. NEP89 quenched the two films, and PET-MAD relaxed them, and then, with every mass set to 25 u, melted the middle of the stack at 5000 K, held it at 3200 K for 4.5 ps, cooled it to 1400 K in 9 ps and then to 100 K, and relaxed it. r²SCAN at 500 eV (PAW, Γ point, dipole correction) then relaxed it for up to 12 steps, towards 0.12 eV/Å. Atoms tagged 0 stayed where the potentials put them, and those tagged 2 moved as one body. The undoped stacks' and crystalline oxides' values were calculated beforehand in the DFT code, with the same PAW files. A threshold shift is the vacuum step of a blank, which is the same stack with a layer of HfO₂, less this stack's.", "check_against_measurements": "This method missed its check: for six elements, differences between mean shifts were 0.32 V off, where 0.25 was allowed and predicting no change gives 0.44. That supports a large change's direction, and not its size. The other quantities are unchecked. No measured shift was compared for Ge. No measured shift was compared for V.", "limits": "There is no silicon channel, gate metal or fixed charge, and the layer was put at the interface by hand. The potentials have no explicit long-range electrostatics. PET-MAD's energies favour large dipoles more than r²SCAN's do, so it probably exaggerates differences between layers. The slab's free faces can set its gap. The melt's height is fixed by an assumed volume for each oxide, which the added thickness mostly repeats.", "note": "This is one small glass. Its step scatters from glass to glass by 0.6 to 1.2 V, depending on the layer, so only the mean of many is a prediction. A state's shares are as the DFT code divides it among the atoms, and another division would give other shares.", "zero_of_the_shifts": "The blank only adds HfO₂ to HfO₂, which should shift nothing, yet its vacuum step lies 0.26 ± 0.05 V from that of the stack with no layer, for an unknown cause. So the zero of these shifts is unsure by about that much, and those from the blank were mostly more negative than the measured ones.", "threshold_shift_of_all_cells_V": {"mean": -0.283, "standard_error": 0.065, "cells": 126, "mean_from_the_stack_with_no_layer": -0.012}, "r2SCAN": {"vacuum_step_hafnia_less_silica_eV": -0.706, "slab_gap_eV": 2.046, "highest_filled_state_shares": {"O": 0.95, "Si": 0.0, "Hf": 0.05, "Ge": 0.0, "V": 0.0}, "lowest_empty_state_shares": {"O": 0.25, "Si": 0.01, "Hf": 0.0, "Ge": 0.0, "V": 0.74}, "threshold_shift_V": -0.663, "largest_force_left_eV_per_angstrom": 0.078, "dopants": {"Ge": {"effective_coordination_number": 3.97, "oxygen_bond_angstrom": 1.752, "share_of_its_oxygens_on_Si": 0.25, "share_of_its_oxygens_on_Hf": 0.25}, "V": {"effective_coordination_number": 3.73, "oxygen_bond_angstrom": 1.701, "share_of_its_oxygens_on_Si": 0.29, "share_of_its_oxygens_on_Hf": 0.19}}, "Si_O_Si_bridges": 44, "oxygens_on_one_Si": 8, "O_O_bonds": 0}, "structure_from_the_learned_potentials": {"cell_angstrom": [10.5, 10.5, 30.0], "elements": "O O Si O O O O Si Si O O Si O O O Si O O Si Si Si O O Si O O O Si O O Si Si O O O O O Si Si O O O Si Si O O Si O O Si O O O O O O O O O Si O Si Si O O O O Si Si O O Si Hf O O O Hf Hf O O O Hf O Hf O Hf Hf O O Hf Hf O O O O Hf O O O O Hf Hf O Hf Hf O O O O O O O O O Hf Hf Hf Hf O O O O O Hf O O Hf O O O O Hf O O O Hf Hf O O O Hf O O O O Ge O V O O O O O V O O O O V V O V O Ge O O O O V O O", "tags": "100010111010110001101101111100110011101101010001000101011110010100001000112212121111212222222122211212122112112211121222122111111112122211221221111111111111111111111111111", "positions_angstrom": [[10.288, 3.553, 10.321], [0.514, 7.755, 8.132], [7.578, 5.099, 6.171], [5.448, 2.96, 7.525], [0.723, 2.318, 12.435], [6.96, 9.418, 5.954], [10.045, 7.722, 12.719], [9.268, 4.8, 10.624], [2.713, 0.51, 9.629], [1.35, 4.02, 5.586], [4.058, 8.13, 16.019], [0.034, 3.964, 6.571], [1.482, 1.494, 10.058], [4.234, 9.437, 13.385], [3.249, 5.728, 5.817], [6.077, 6.374, 8.424], [7.47, 6.648, 5.597], [9.76, 6.093, 9.765], [1.094, 2.811, 10.942], [3.808, 7.034, 6.581], [6.59, 3.256, 10.533], [7.754, 4.382, 10.304], [5.039, 7.69, 5.752], [10.321, 1.325, 13.327], [1.413, 5.964, 12.329], [10.126, 10.368, 12.616], [7.408, 1.938, 10.088], [5.375, 6.703, 11.369], [6.71, 7.757, 7.858], [0.316, 5.029, 7.762], [7.886, 0.602, 9.358], [4.316, 0.137, 12.246], [4.504, 6.445, 7.955], [2.979, 3.756, 7.658], [8.81, 1.924, 13.498], [3.382, 10.379, 10.97], [9.386, 5.21, 12.195], [4.164, 3.02, 8.482], [10.438, 6.177, 12.986], [9.653, 9.162, 14.917], [4.05, 3.232, 5.334], [1.899, 6.118, 9.659], [5.555, 2.891, 5.918], [9.397, 9.072, 13.286], [9.461, 0.794, 8.765], [3.743, 1.508, 8.89], [9.966, 0.881, 7.235], [7.826, 9.83, 10.37], [0.534, 10.145, 6.923], [2.902, 4.169, 6.066], [2.411, 9.718, 8.662], [6.068, 6.223, 10.003], [6.595, 4.036, 5.406], [6.389, 3.126, 12.148], [0.008, 2.388, 6.958], [5.887, 0.241, 11.881], [5.784, 8.27, 11.409], [2.325, 3.906, 10.982], [3.82, 6.257, 11.366], [0.559, 6.25, 8.773], [9.084, 4.483, 6.005], [6.867, 9.465, 11.63], [1.488, 8.949, 7.576], [5.097, 3.516, 9.843], [8.576, 0.774, 6.425], [6.12, 1.372, 5.743], [6.996, 5.216, 7.706], [7.029, 0.372, 6.679], [2.384, 5.549, 11.106], [2.605, 8.134, 6.69], [6.599, 0.377, 8.304], [6.583, 7.89, 6.233], [1.669, 1.958, 19.445], [2.938, 9.077, 20.984], [6.502, 5.555, 24.658], [1.584, 0.307, 22.852], [6.907, 2.081, 19.232], [2.694, 9.054, 23.134], [8.188, 2.025, 20.958], [9.36, 3.806, 22.654], [2.648, 3.764, 19.117], [4.269, 3.825, 20.445], [6.17, 1.841, 14.561], [9.575, 3.72, 20.533], [4.06, 2.057, 24.622], [1.62, 9.115, 19.253], [0.108, 0.304, 24.239], [4.114, 0.308, 22.658], [9.309, 2.057, 24.614], [2.697, 2.057, 23.143], [7.944, 5.554, 23.13], [9.307, 5.56, 24.61], [6.504, 9.05, 24.659], [2.975, 2.041, 21.027], [1.251, 2.055, 24.666], [5.359, 0.301, 24.243], [4.111, 3.804, 22.659], [5.796, 0.297, 18.954], [0.504, 0.31, 19.129], [6.83, 3.802, 22.851], [4.217, 7.3, 20.584], [5.358, 7.302, 24.237], [9.884, 3.349, 15.917], [5.358, 3.803, 24.244], [7.946, 2.054, 23.136], [5.699, 6.902, 18.131], [2.947, 5.618, 20.913], [1.581, 3.805, 22.853], [7.619, 2.191, 17.319], [5.407, 2.088, 20.714], [9.358, 7.304, 22.647], [6.83, 0.303, 22.849], [8.192, 9.097, 21.029], [10.39, 5.82, 14.555], [7.083, 9.185, 19.366], [0.106, 3.805, 24.242], [1.81, 5.75, 18.908], [2.694, 5.557, 23.136], [1.25, 5.557, 24.66], [9.362, 0.309, 22.651], [5.488, 8.896, 20.554], [4.108, 7.302, 22.652], [6.503, 2.051, 24.663], [4.37, 0.311, 20.479], [0.512, 7.408, 18.931], [0.301, 2.092, 20.955], [9.628, 0.305, 20.597], [8.146, 3.876, 19.167], [8.246, 5.58, 20.992], [0.202, 8.999, 20.79], [0.245, 5.354, 20.272], [0.106, 7.304, 24.234], [5.497, 5.692, 20.608], [1.577, 7.305, 22.842], [4.061, 9.053, 24.609], [7.944, 9.054, 23.128], [6.989, 5.5, 19.254], [3.747, 0.473, 15.624], [6.828, 7.304, 22.841], [1.252, 9.052, 24.659], [9.633, 7.229, 20.455], [9.31, 9.055, 24.604], [4.059, 5.557, 24.614], [3.854, 3.236, 15.114], [2.977, 0.371, 19.042], [7.307, 2.776, 13.597], [7.821, 9.157, 12.892], [0.266, 10.173, 15.846], [0.658, 1.019, 14.704], [9.761, 0.65, 16.802], [7.605, 4.317, 14.375], [0.784, 5.312, 17.216], [5.669, 3.834, 18.925], [4.412, 1.847, 14.646], [8.63, 5.566, 16.92], [10.398, 2.842, 18.575], [3.401, 5.624, 17.268], [1.889, 9.174, 14.58], [4.6, 6.622, 16.823], [9.983, 5.096, 16.153], [8.069, 7.371, 19.109], [6.685, 5.813, 14.289], [3.839, 1.506, 12.996], [9.324, 2.332, 17.236], [1.241, 9.472, 17.029], [5.424, 5.777, 15.545], [3.034, 7.477, 18.961], [7.637, 7.029, 14.584], [3.438, 9.377, 14.946], [6.002, 5.99, 12.679], [8.286, 0.253, 19.098]]}, "structure_after_r2SCAN": {"cell_angstrom": [10.5, 10.5, 30.0], "elements": "O O Si O O O O Si Si O O Si O O O Si O O Si Si Si O O Si O O O Si O O Si Si O O O O O Si Si O O O Si Si O O Si O O Si O O O O O O O O O Si O Si Si O O O O Si Si O O Si Hf O O O Hf Hf O O O Hf O Hf O Hf Hf O O Hf Hf O O O O Hf O O O O Hf Hf O Hf Hf O O O O O O O O O Hf Hf Hf Hf O O O O O Hf O O Hf O O O O Hf O O O Hf Hf O O O Hf O O O O Ge O V O O O O O V O O O O V V O V O Ge O O O O V O O", "tags": "100010111010110001101101111100110011101101010001000101011110010100001000112212121111212222222122211212122112112211121222122111111112122211221221111111111111111111111111111", "positions_angstrom": [[10.267, 3.582, 10.318], [0.514, 7.755, 8.132], [7.578, 5.099, 6.171], [5.448, 2.96, 7.525], [0.683, 2.335, 12.421], [6.96, 9.418, 5.954], [9.936, 7.816, 12.714], [9.247, 4.828, 10.615], [2.688, 0.527, 9.617], [1.35, 4.02, 5.586], [3.809, 8.358, 16.045], [0.034, 3.964, 6.571], [1.474, 1.541, 10.035], [4.087, 9.549, 13.399], [3.249, 5.728, 5.817], [6.077, 6.374, 8.424], [7.47, 6.648, 5.597], [9.755, 6.113, 9.755], [1.072, 2.842, 10.938], [3.808, 7.034, 6.581], [6.571, 3.287, 10.502], [7.742, 4.402, 10.268], [5.039, 7.69, 5.752], [10.19, 1.421, 13.293], [1.335, 6.075, 12.263], [9.996, 10.455, 12.611], [7.393, 1.961, 10.078], [5.327, 6.74, 11.358], [6.71, 7.757, 7.858], [0.316, 5.029, 7.762], [7.878, 0.62, 9.359], [4.234, 0.196, 12.232], [4.504, 6.445, 7.955], [2.979, 3.756, 7.658], [8.707, 2.079, 13.401], [3.312, 10.379, 10.961], [9.334, 5.27, 12.176], [4.164, 3.02, 8.482], [10.368, 6.274, 12.947], [9.455, 9.301, 14.918], [4.05, 3.232, 5.334], [1.909, 6.108, 9.625], [5.555, 2.891, 5.918], [9.272, 9.157, 13.29], [9.461, 0.794, 8.765], [3.743, 1.508, 8.89], [9.966, 0.881, 7.235], [7.786, 9.861, 10.379], [0.534, 10.145, 6.923], [2.902, 4.169, 6.066], [2.411, 9.718, 8.662], [6.049, 6.238, 10.01], [6.595, 4.036, 5.406], [6.315, 3.202, 12.102], [0.008, 2.388, 6.958], [5.802, 0.289, 11.849], [5.706, 8.314, 11.372], [2.29, 3.943, 11.025], [3.775, 6.296, 11.351], [0.559, 6.25, 8.773], [9.084, 4.483, 6.005], [6.78, 9.512, 11.609], [1.488, 8.949, 7.576], [5.078, 3.549, 9.818], [8.576, 0.774, 6.425], [6.12, 1.372, 5.743], [6.996, 5.216, 7.706], [7.029, 0.372, 6.679], [2.346, 5.588, 11.103], [2.605, 8.134, 6.69], [6.599, 0.377, 8.304], [6.583, 7.89, 6.233], [1.271, 2.281, 19.469], [2.54, 9.408, 21.006], [6.092, 5.895, 24.681], [1.173, 0.647, 22.875], [6.503, 2.432, 19.249], [2.284, 9.394, 23.157], [7.784, 2.366, 20.959], [8.95, 4.146, 22.677], [2.246, 4.085, 19.154], [3.854, 4.147, 20.487], [6.046, 1.886, 14.49], [9.166, 4.046, 20.554], [3.65, 2.397, 24.646], [1.235, 9.43, 19.296], [-0.302, 0.644, 24.262], [3.703, 0.648, 22.681], [8.898, 2.397, 24.637], [2.287, 2.397, 23.166], [7.534, 5.895, 23.154], [8.897, 5.9, 24.633], [6.093, 9.39, 24.682], [2.577, 2.368, 21.048], [0.841, 2.395, 24.689], [4.948, 0.642, 24.266], [3.7, 4.144, 22.682], [5.414, 0.641, 18.986], [0.117, 0.617, 19.147], [6.419, 4.143, 22.874], [3.811, 7.644, 20.621], [4.947, 7.642, 24.26], [9.628, 3.5, 15.925], [4.948, 4.143, 24.267], [7.536, 2.394, 23.159], [5.36, 7.208, 18.173], [2.534, 5.955, 20.932], [1.17, 4.145, 22.876], [7.231, 2.503, 17.319], [5.011, 2.422, 20.735], [8.948, 7.644, 22.67], [6.42, 0.644, 22.872], [7.782, 9.443, 21.042], [10.361, 5.916, 14.509], [6.703, 9.515, 19.373], [-0.305, 4.145, 24.265], [1.433, 6.076, 18.958], [2.284, 5.897, 23.16], [0.84, 5.898, 24.683], [8.952, 0.649, 22.675], [5.091, 9.217, 20.544], [3.698, 7.642, 22.676], [6.093, 2.391, 24.686], [3.981, 0.642, 20.502], [0.122, 7.727, 18.944], [-0.094, 2.425, 20.976], [9.232, 0.635, 20.614], [7.742, 4.239, 19.169], [7.85, 5.913, 21.031], [-0.2, 9.321, 20.812], [-0.159, 5.676, 20.289], [-0.305, 7.644, 24.257], [5.079, 6.025, 20.684], [1.167, 7.645, 22.865], [3.65, 9.393, 24.632], [7.534, 9.394, 23.152], [6.57, 5.838, 19.359], [3.506, 0.704, 15.543], [6.418, 7.644, 22.864], [0.842, 9.392, 24.682], [9.246, 7.552, 20.478], [8.899, 9.396, 24.627], [3.648, 5.898, 24.637], [3.799, 3.446, 14.898], [2.594, 0.704, 19.068], [7.182, 2.871, 13.573], [7.698, 9.224, 12.896], [-0.06, 10.407, 15.891], [0.438, 1.164, 14.73], [9.355, 0.865, 16.767], [7.399, 4.394, 14.402], [0.549, 5.514, 17.242], [5.259, 4.179, 18.973], [4.284, 1.992, 14.548], [8.472, 5.824, 16.736], [9.961, 3.104, 18.598], [3.134, 5.904, 17.31], [1.686, 9.326, 14.565], [4.347, 6.852, 16.827], [9.828, 5.254, 16.095], [7.692, 7.686, 19.133], [6.531, 5.924, 14.34], [3.766, 1.618, 12.891], [8.941, 2.563, 17.245], [0.969, 9.777, 17.043], [5.258, 6.01, 15.586], [2.649, 7.793, 18.983], [7.545, 7.106, 14.547], [3.218, 9.57, 14.934], [5.903, 6.058, 12.707], [7.91, 0.576, 19.098]]}, "run_times": ["melt and quench of 2 cells with the learned potential PET-MAD, 64 runs (171 atoms): 2,425 to 5,981 s each on 4 vCPUs (AMD EPYC, Intel Xeon).", "r²SCAN relaxation, 128 runs (171 atoms): 120 to 1,253 s each on 16 vCPUs (AMD EPYC, Intel Xeon).", "HSE06 single point, 4 runs (171 atoms): 640 to 1,909 s each on 16 vCPUs (AMD EPYC, Intel Xeon)."]}